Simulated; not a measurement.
{"formula": "Sc2GeSe", "space_group": "R-3m", "property": "phonon-limited electrical resistivity", "method": {"name": "Harmonic phonons and their coupling to the electrons by linear response in r²SCAN, without spin–orbit coupling, and then the Boltzmann equation, whose result our own script scales to the converged plasma energy", "program": "dft", "known_error": "In our tests it gave 0.35 to 1.6 times the measured resistivities of 37 compounds, and typically 0.85 times."}, "notes": ["The mesh of phonons stands for a supercell 11 Å wide. The electrons' smearing of 0.4 eV, with which the phonons were calculated, can hide a weak charge-density wave. For the sums over the Fermi surface, the phonons and their coupling were interpolated onto a much denser mesh.", "The resistivity that is given without an axis is the inverse of the conductivity's mean over directions, the mean free path is a mean too, and the plasma energy a root mean square.", "In our tests on 20 superconductors, λ in r²SCAN was typically 1.5 times the value inferred from experiment."], "caution": "Some of these results are doubtful; see the notes after them.", "structure": {"cell": {"a": 3.874, "c": 19.297}, "sites": [["Sc", "6c", 0, 0, 0.2547], ["Ge", "3a", 0, 0, 0], ["Se", "3b", 0, 0, 0.5]], "relaxed_in": "r²SCAN", "starting_structure": "a calculated one from the Alexandria database"}, "values": {"resistivity_300K_microohm_cm": 25, "resistivity_by_axis_300K_microohm_cm": {"a": 24, "c": 27}, "resistivity_rise_300K_percent_per_K": 0.38, "resistivity_77K_microohm_cm": 2.7, "resistivity_of_8nm_wire_along_best_of_three_axes_300K_microohm_cm": 78, "current_weighted_mean_free_path_300K_nm": 20, "drude_lifetime_300K_fs": 32, "electronic_thermal_conductivity_by_wiedemann_franz_300K_W_per_m_K": 29, "plasma_energy_eV": 2.5, "plasma_energy_by_axis_eV": {"a": 2.5, "c": 2.3}, "root_mean_square_fermi_speed_1e6_m_per_s": 0.57, "states_of_both_spins_at_fermi_level_per_eV_per_atom": 0.15, "electron_phonon_coupling_lambda": 0.13, "transport_electron_phonon_coupling": 0.14, "phonon_energy_below_which_half_of_the_transport_coupling_lies_meV": 28, "phonon_energy_below_which_half_of_the_resistivity_at_77K_lies_meV": 21}, "ground_state": {"method": "r²SCAN", "program": "dft", "energy_above_hull_meV_per_atom": 2, "magnetic_order": "none"}, "notes_on_the_results": {"notes": ["In μΩ cm, the resistivity is 1207 times the transport coupling, λ_tr, over the square of the plasma energy in eV, times 0.92 for how fully 300 K excites the phonons, and times 0.99 for the rest: the current favours the states that scatter least, and the bands change within kT of the Fermi level. The rise with temperature and the value at 77 K are by Ziman's formula, which at 77 K lay 10 to 80% above the full Boltzmann equation in our tests.", "The wire is a square one along a, the best of three directions at right angles, whose walls scatter every electron diffusely. Wires in other directions may differ: in our two tests on cubic metals, they gave up to 7% more in NiAl, and about twice as much in ReO₃.", "The mean free path isn't scaled to the converged plasma energy, and its convergence with the mesh for the Fermi surface wasn't checked. With an eighth of the points on the mesh for the Fermi surface, the resistivity comes out 1% lower, and the wire's differs by 1%. The full mesh's density of states is within 3% of the converged one. The phonons' own mesh wasn't refined. At q = (0, 0, 1.5) and q = (0.5, 0, 0.5) in the reciprocal axes of the cell that is given, where a distortion would double the primitive cell, the phonons are merely interpolated, so an instability there could be missed."]}, "run_times": {"this_property": ["r²SCAN single point (4 atoms, 108 k-points): 3 s on 4 vCPUs (AMD EPYC 9R45).", "r²SCAN relaxation (4 atoms, 500 k-points, 3 steps): 11 s on 4 vCPUs (AMD EPYC).", "r²SCAN relaxation (4 atoms, 2,916 k-points, 2 steps): 9 s on 16 vCPUs (Intel Xeon 6975P-C).", "r²SCAN DFPT electron–phonon coupling with its ground state, Boltzmann resistivity and Eliashberg equations (4 atoms, 432 k-points, 16-point q-mesh, 8,192-point fine k- and q-mesh): 7.7 min on 16 vCPUs (AMD EPYC).", "Together these used 2.1 vCPU-hours."]}}